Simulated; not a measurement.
{"formula": "K2Na2NpO4", "space_group": "C2/m", "property": "refractive index and optical absorption", "method": {"name": "r²SCAN by independent particles, moved to HSE06's gap, without excitons, local fields, phonons or spin–orbit coupling", "program": "dft", "known_error": "In our test on PbTe, whose gap spin–orbit coupling nearly closes, this method falsely made it a solar cell of 28% efficiency."}, "notes": ["Spin–orbit coupling, which is left out, splits a partly filled f shell, and may change the gap and this spectrum markedly.", "The onsets share the error of HSE06's gap. We have no test on such magnets, and in our tests on four magnetic dioxides of actinides HSE06 missed the measured gap by 0.3 eV on average.", "The remaining notes are on the crystal's structure and ground state.", "A partly filled 5f shell has several states in r²SCAN, and a calculation can end in one that is up to 0.1 eV per atom above the lowest, with another gap and another ranking of the magnetic orders.", "The ground state's moments on neptunium are the spins alone, without the orbital moments that spin–orbit coupling brings. The real moments on neptunium, and their order, may be quite different, or they may vanish.", "r²SCAN puts the filled 5f levels of neptunium too high and the empty ones too low, so the real gap may be much wider than r²SCAN's, as it was by 1.5 to 2 eV in our tests of three dioxides.", "The ground state's two gaps alone don't show whether spin–orbit coupling has inverted the bands.", "With spin–orbit coupling a gap in r²SCAN is usually too narrow, unless the bands are inverted, so it needn't be nearer the real one than the gap without.", "r²SCAN can choose the wrong magnetic order, or give one to a crystal that really has none."], "caution": "Some of these results are doubtful; see the notes after them.", "values": {"refractive_index_at_long_wavelengths": 1.74, "electronic_permittivity": 3.04, "refractive_index_at_589_nm": 1.81, "refractive_index_at_589_nm_by_polarisation": {"at 20° from c": 1.76, "along b": 1.79, "at 57° from a": 1.88}, "birefringence_at_long_wavelengths": 0.095, "birefringence_at_589_nm": 0.128, "abbe_number": null, "onset_of_direct_absorption_at_1_per_μm_eV": 2.38, "onset_above_band_gap_eV": 0.47, "onset_of_direct_absorption_at_10_per_μm_eV": 4.13, "direct_absorption_at_589_nm_per_μm": 0.57, "efficiency_of_an_ideal_solar_cell_0.5_μm_thick_by_direct_absorption_percent": 13.8}, "structure": {"cell": {"a": 12.563, "b": 3.629, "c": 8.761, "beta": 127.15}, "sites": [["K", "4i", 0.1819, 0, 0.7927], ["Na", "4i", 0.3539, 0, 0.6133], ["Np", "2a", 0, 0, 0], ["O", "4i", 0.1969, 0, 0.2824], ["O", "4i", 0.4374, 0, 0.0998]], "relaxed_in": "r²SCAN", "starting_structure": "a calculated one from the Alexandria database"}, "ground_state": {"method": "r²SCAN", "program": "dft", "energy_above_hull_meV_per_atom": 41, "magnetic_order": "antiferromagnetic"}, "notes_on_the_results": {"notes": ["Spin–orbit coupling takes much of r²SCAN's gap, so this spectrum, which lacks it, may be far from the real one.", "Every transition is moved up by 1.51 eV, which makes the least direct gap 1.92 eV, as in HSE06. That is also its band gap, to within 0.02 eV.", "The transition across r²SCAN's least direct gap is forbidden or nearly so: its Kane energy 2|p|²/m is under 0.01 eV. No transition at that point up to 3.0 eV higher has a mean Kane energy of 1 eV.", "Direct absorption that is under 1 per μm, but can still matter in a thick piece, begins at the least direct gap of 1.92 eV.", "Some polarisation reaches 1 per μm at 2.15 eV, and each has done so by 3.81 eV. But they don't all reach it at once until 4.16 eV.", "Up to 9 eV, the mean ε₂, smoothed by 0.1 eV, has peaks of 0.22 at 2.6 eV, 0.63 at 4.2 eV, 3.7 at 7.5 eV and 2.4 at 8.5 eV.", "Light of 589 nm lies above the direct gap, so the index there is the real part of a complex one, which we haven't tested and which can change fast with the wavelength. The mean index rises by 0.0124 from 656 to 486 nm, for an Abbe number of 65.4, which doesn't count, since the crystal absorbs at or near those wavelengths.", "Sunlight (AM1.5G) offers 16.8 mA/cm² above the band gap of 1.90 eV, of which a film 500 nm thick on a mirror, with no reflection at its front, absorbs 9.4. With only the radiative loss of a perfect absorber with that gap, a film's efficiency would be 13.8%. That is as uncertain as the absorption near the edge.", "The shift exceeds the gap that it corrects, so the strength of the absorption near the edge is uncertain. Where that absorption is strong, the index is uncertain too, even at long wavelengths. In a magnet one shift for all transitions is crude, and those within an ion's own shell, which colour many such crystals, are missing. With Np, spin–orbit coupling could lower the edge by anything from almost nothing to about 1.2 eV, and no value from this spectrum is corrected for that. If p, d or f levels of Np form a band edge, spin–orbit coupling mixes them, which can brighten a weak or forbidden transition, though not one that parity forbids, and can shrink the spread between polarisations. r²SCAN misplaces the f levels of Np, so the transitions from or to them are unreliable.", "The remaining notes are on the crystal's structure and ground state.", "Against the structure on which the magnetic orders were first compared, the lowest one's relaxation strains the crystal by up to 1.6% and shifts atoms by up to 0.13 Å."]}, "run_times": {"this_property": ["HSE06 single point with band energies, with its SCF unconverged, 2 runs (18 atoms, 36 k-points, bands at 6 k-points, spin-polarised): 1.9 to 3.2 min each on 16 vCPUs (Intel Xeon).", "PBEsol+U single point, 2 runs (18 atoms, 8 k-points, spin-polarised): 12 s to 3.5 min each on 4 vCPUs (Intel Xeon).", "PBEsol+U search for the lowest filling of the orbitals (18 atoms, 8 k-points, spin-polarised, light settings): 4.9 min on 4 vCPUs (Intel Xeon).", "HSE06 single point with band energies (18 atoms, 36 k-points, bands at 6 k-points, spin-polarised): 18 min on 16 vCPUs (Intel Xeon).", "r²SCAN single point with independent-particle optics, 2 runs (18 atoms, 140 k-points, spin-polarised): 8.7 min (1 k-point for the optics, 46 empty bands) and 37 min (88 empty bands, k·p interpolation between the k-points) on 16 vCPUs (Intel Xeon).", "Together these used 19 vCPU-hours."]}}